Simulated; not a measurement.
{"formula": "MgZn2O3", "space_group": "Cc", "property": "piezoelectric response", "method": {"name": "r²SCAN, from the Berry phases and stresses of strained cells, the Born charges and the vibrations at Γ, at 0 K", "program": "dft", "known_error": "In our tests of r²SCAN on three crystals like wurtzite, d₃₃ was 2 to 20% from the measured one, and a soft crystal's coefficients, or those whose electrons' and atoms' parts largely cancel, can be much further off."}, "notes": ["The coefficients are the independent ones of one domain, in Voigt's notation, with x along a and y in the plane of a and b. e is for a held strain, and d for a free crystal.", "The remaining notes are on the crystal's structure and ground state.", "The gap of an oxide of Zn, Cd, In or tetravalent Sn in r²SCAN is often half the real one."], "caution": "The crystal's structure or ground state is in some doubt; see the notes after the results.", "structure": {"cell": {"a": 5.576, "b": 9.65, "c": 5.587, "beta": 109.62}, "sites": [["Mg", "4a", 0, 0.0844, 0], ["Zn", "4a", 0.0005, 0.2495, 0.5022], ["Zn", "4a", 0.0031, 0.4174, 0.0023], ["O", "4a", 0.3742, 0.0837, 0.1265], ["O", "4a", 0.377, 0.25, 0.6264], ["O", "4a", 0.3783, 0.4184, 0.1275]], "relaxed_in": "r²SCAN", "starting_structure": "a calculated one from the Alexandria database"}, "values": {"largest_longitudinal_e_C_per_m2": 0.94, "largest_longitudinal_d_pC_per_N": 6.5, "largest_shear_d_pC_per_N": 11.2, "size_of_hydrostatic_d_pC_per_N": 0.1, "largest_longitudinal_g_mV_m_per_N": 85.3, "largest_thickness_coupling_k2_percent": 5.3, "largest_shear_thickness_coupling_k2_percent": 11.8, "largest_clamped_film_e31f_C_per_m2": 0.84, "largest_harvesting_figure_GPa": 9.9, "e_C_per_m2": {"e11": 0.66, "e12": -0.65, "e13": 0.01, "e15": 0.46, "e24": 0.47, "e26": -0.66, "e31": 0.47, "e32": 0.47, "e33": -0.91, "e35": 0.01}, "d_pC_per_N": {"d11": 4.6, "d12": -4.6, "d13": 0.0, "d15": 6.2, "d24": 6.6, "d26": -9.0, "d31": 3.2, "d32": 3.2, "d33": -6.3, "d35": 0.1}, "elastic_constants_GPa": {"C11": 220, "C12": 110, "C13": 93.1, "C22": 220, "C23": 93.0, "C33": 239, "C44": 37.5, "C55": 38.1, "C66": 54.9, "C15": 23.9, "C25": -24.7, "C35": -0.8, "C46": -24.6}}, "ground_state": {"method": "r²SCAN", "program": "dft", "energy_above_hull_meV_per_atom": 47, "magnetic_order": "none"}, "notes_on_the_results": {"notes": ["The longitudinal e is largest in size along (x, y, z) = (0.94, 0.00, 0.33), at +0.94 C/m². Of that, −0.62 comes from the electrons with the atoms held, and +1.56 from the atoms' shifts.", "A plate's most nearly longitudinal thickness vibration has a coupling k² of up to 5.3%, with the plate's normal along (x, y, z) = (0.94, 0.00, 0.33). Along it, the static permittivity with the cell held is 7.5, and the stiffness against stretching is 236 GPa. A shear thickness vibration's k² is up to 11.8%, with the normal along b. Its motion is along (x, y, z) = (0.82, 0.00, −0.58), with an e of 0.81 C/m² in size and a stiffness at zero field of 72.3 GPa. The static permittivity along that normal is 7.6.", "In a film that its substrate holds in the plane, the transverse coefficient e₃₁,f, which is the charge on its faces for a stretch in the plane, is up to 0.84 C/m² in size, with the film's normal along (x, y, z) = (−0.49, 0.81, 0.32). With that normal, e₃₁,f is −0.84 C/m² for a stretch along (x, y, z) = (−0.39, −0.54, 0.75), against −0.81 for one across that. Of the −0.84, +0.56 comes from the electrons with the atoms held, and −1.40 from the atoms' shifts. The harvesting figure e₃₁,f²/ε is up to 9.9 GPa, with the normal along (x, y, z) = (−0.49, 0.81, 0.32), where the film's relative permittivity is 8.0.", "In size, the largest longitudinal d is 6.5 pC/N, along (x, y, z) = (0.94, 0.00, 0.33). The largest voltage coefficient g of a plate with electrodes on its faces, which is d over the free crystal's permittivity, both along its normal, is 85.3 mV m/N, along (x, y, z) = (0.94, 0.00, 0.33). The largest shear coefficient of any cut is 11.2 pC/N in size, with the field along b, and the shear in a plane that contains the field. The hydrostatic coefficient, which is the polarisation that an equal pressure on all sides gives, is 0.1 pC/N in size.", "The remaining notes are on the crystal's structure and ground state.", "Learned potentials relaxed some other structures of this formula and put them higher, and DFT didn't calculate them, so one may still be lower."]}, "run_times": {"this_property": ["r²SCAN DFPT Γ-point phonons, permittivity and Born charges with their ground state (12 atoms, 96 k-points, further k-points of its own for the field's response): 63 s on 16 vCPUs (AMD EPYC).", "r²SCAN single point with Berry-phase polarisation, 9 runs (12 atoms, 5×5×5 k-mesh): 31 to 52 s each on 4 vCPUs (AMD EPYC), summing to 6.2 min.", "Together these used 41 vCPU-minutes."]}}